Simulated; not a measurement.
{"formula": "Rh2Si", "space_group": "Pnma", "property": "relaxed structure and ground state", "method": {"name": "PBEsol", "program": "VASP 6.6.1", "in_general": "The crystal is relaxed with density functional theory in VASP, a plane-wave PAW code, using PBEsol, a GGA functional, with spin. DFT starts from a learned potential's guess (PET-MAD or PET-OMat) where that lies near the starting structure, and from the starting structure too where the guess goes far. A few collinear magnetic orders are tried wherever a moment survives, and the relaxation keeps the starting symmetry unless such an order lowers it. All this is at 0 K, for perfectly ordered crystals, without zero-point energy, spin–orbit coupling, a Hubbard U or long-range dispersion forces. VASP gives the energies, forces and stresses, and our own optimiser moves the atoms and the cell, with the stress corrected for the finite cutoff."}, "values": {"volume_Å3_per_atom": 12.96, "density_g_per_cm3": 9.99, "formation_energy_eV_per_atom": -0.774, "band_gap_eV": 0.0, "magnetic_order": "none"}, "structure": {"cell": {"a": 5.355, "b": 3.924, "c": 7.401}, "sites": [["Rh", "4c", 0.0265, 0.25, 0.2009], ["Rh", "4c", 0.1617, 0.25, 0.5699], ["Si", "4c", 0.2164, 0.25, 0.8953]], "relaxed_in": "PBEsol", "starting_structure": "a calculated one from the Materials Project", "before_relaxation": {"space_group": "Pnma", "cell": {"a": 5.457, "b": 3.926, "c": 7.376}, "sites": [["Rh", "4c", 0.027, 0.25, 0.1964], ["Rh", "4c", 0.159, 0.25, 0.5699], ["Si", "4c", 0.2232, 0.25, 0.8937]]}}, "notes_on_the_results": {"notes": ["Relaxed Rh₂Si: space group Pnma, 12 atoms in the primitive cell, 12.96 Å³ per atom, 9.99 g/cm³", "Neighbours: Rh1 has 5 Si (2 at 2.46, 1 at 2.48 and 2 at 2.80 Å) and 8 Rh at 2.75 to 2.82 Å. Rh2 has 5 Si (4 at 2.40 to 2.44 and 1 at 2.98 Å) and 8 Rh at 2.75 to 2.82 Å. Si has 10 Rh (7 at 2.40 to 2.48 and 3 at 2.80 to 2.98 Å). The shortest Si–Si distance is 3.41 Å.", "Formation energy: −0.774 eV per atom, from fcc Rh (space group Fm-3m) and Si (space group Fd-3m).", "Magnetism: no moments. No lower state came from starting with parallel or opposed spins.", "Band gap (PBEsol): none, so it is a metal. The density of states at the Fermi level, averaged over about 0.1 eV, is 0.77 per eV per atom."]}, "run_times": {"this_calculation": ["VASP, PBEsol single point, 10 runs (12 atoms): from 54 s (36 k-points, spin-polarised, light settings) to 1.9 min (288 k-points) on 16 vCPUs, summing to 14 min.", "The learned potential PET-OMat, finite-difference Hessian to precondition DFT's relaxation, 2 runs (12 atoms): 9 to 10 s each on 4 vCPUs (Intel Xeon).", "VASP, PBEsol relaxation, 2 runs (12 atoms): 3.0 min (120 k-points, 5 steps) and 5.0 min (288 k-points, 3 steps) on 16 vCPUs.", "VASP, PBEsol single point with band energies (12 atoms, 280 k-points, bands at 162 k-points): 2.8 min on 16 vCPUs (Intel Xeon).", "Together these used 6.7 vCPU-hours."]}}